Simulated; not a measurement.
{"material": "amorphous Al₂Be₂O₅ on 4H-SiC", "family": "amorphous insulators on GaN and silicon carbide", "design": {"channel": "4H-SiC", "host": "Al", "guest": "Be", "share": 0.5, "nitrogen": 0}, "what": "one cell of amorphous Al₂Be₂O₅", "formula": "Al30Be30O75", "method": "Quenched from the melt with the learned potential PET-MAD, which also gave the vibrations, and relaxed with its cell in r²SCAN (our DFT code). The gap with vibrations is from one snapshot, so its difference from the gap at rest is noisy. A gap is at Γ. It passes over one filled level for every 20 anions, and up to as many empty ones that are spread over fewer than ten atoms. The optical permittivity is from r²SCAN in VASP.", "check_against_measurements": {"summary": "Barriers for holes were compared with 18 photoemission values from three groups, mostly of simple oxides on GaN. A change of insulator within one group's values was 0.63 eV off, against 1.03 eV for predicting no change, but among the metal oxides alone it was hardly better than predicting no change. Barriers for electrons failed the same check (1.6 eV off, no better than no change), and oxynitrides, the interface's own dipole and the other properties are unchecked.", "properties": {"barrier for holes": {"bar": "missed, with an error in a change of 0.63 eV, where 0.5 was allowed and predicting no change gives 1.03", "least_change_taken_as_resolved": "0.65 eV"}}, "failed": {"barrier for electrons": "an error in a change of 1.63 eV, against a bar of 0.50 and 1.60 for predicting no change"}}, "known_limit": "Against 12 measured cases on GaN and SiC, ten of this method's conduction edges were within about 0.8 eV, as often high as low. MgO's was about 3 eV too low, and that of an oxide of Al and Ti 1.5 eV too high. So a change in the barrier for electrons between insulators was no better than predicting none.", "caveats": ["By our own rule, a cell is partly crystallised if its cations' strongest Bragg peak is over half a perfect crystal's. Glassy ones have 0.15 to 0.4 of it, and some lie between.", "The hybrid's gaps of these glasses can miss those of real films by about 2 eV either way. Silica's is 9.9 eV against a measured 8.9 (Afanas'ev and Stesmans, 2000), and MgO's barriers on GaN are 2.3 eV for holes and 0.1 for electrons, against a measured 1.2 and 2.8 (Supardan and colleagues, 2019)."], "quench_ps": 14.4, "partly_crystallised": false, "density_g_cm3": 2.567, "optical_permittivity_zz": 2.549, "gap_ev": {"r2scan": 4.753, "hse06": 5.866, "dielectric_dependent_pbe0": 8.032, "dielectric_dependent_pbe0_with_vibrations": 7.605}, "cations": {"Al": {"anions_around": 4.333, "median_bond_angstrom": 1.791}, "Be": {"anions_around": 3.6, "median_bond_angstrom": 1.595}}, "largest_force_left_ev_angstrom": 0.057, "structure_from_learned_potential": {"lattice_angstrom": [[11.372, 0.0, 0.0], [0.0, 11.372, 0.0], [0.0, 0.0, 11.372]], "sites_fractional": [["O", 0.2756, 0.9889, 0.8301], ["Al", 0.214, 0.1115, 0.6086], ["O", 0.6862, 0.5021, 0.0613], ["O", 0.1284, 0.9045, 0.3342], ["Al", 0.9708, 0.2467, 0.6844], ["O", 0.4151, 0.9602, 0.2221], ["Al", 0.2624, 0.583, 0.4576], ["Al", 0.9234, 0.2704, 0.9864], ["Be", 0.6237, 0.3974, 0.5184], ["O", 0.6805, 0.4459, 0.8562], ["Be", 0.2384, 0.9005, 0.7309], ["O", 0.7044, 0.8902, 0.8102], ["O", 0.4819, 0.0928, 0.4163], ["O", 0.9784, 0.7208, 0.2712], ["Be", 0.0146, 0.502, 0.7426], ["O", 0.3657, 0.2228, 0.8697], ["Be", 0.4773, 0.5708, 0.4743], ["Be", 0.2137, 0.6948, 0.7627], ["Be", 0.4768, 0.6634, 0.8345], ["O", 0.036, 0.6361, 0.0359], ["Al", 0.2546, 0.8407, 0.5265], ["O", 0.1934, 0.721, 0.4471], ["Al", 0.3037, 0.9892, 0.1209], ["O", 0.3637, 0.3028, 0.343], ["Be", 0.5541, 0.3782, 0.8448], ["O", 0.2035, 0.0885, 0.189], ["O", 0.1471, 0.2967, 0.2357], ["O", 0.9998, 0.5112, 0.2531], ["Al", 0.6123, 0.7389, 0.6004], ["O", 0.5936, 0.8737, 0.0506], ["O", 0.5453, 0.3252, 0.9971], ["O", 0.9238, 0.5222, 0.4727], ["Al", 0.9412, 0.0005, 0.0194], ["Be", 0.2718, 0.2866, 0.9524], ["O", 0.5596, 0.6639, 0.939], ["Be", 0.1713, 0.4374, 0.6319], ["O", 0.7876, 0.0282, 0.0098], ["Al", 0.7396, 0.1479, 0.1123], ["Al", 0.6211, 0.5416, 0.192], ["O", 0.1504, 0.5659, 0.7319], ["Al", 0.1494, 0.0592, 0.3321], ["Be", 0.283, 0.3012, 0.2342], ["O", 0.5763, 0.6699, 0.4663], ["Al", 0.8709, 0.0969, 0.4033], ["Al", 0.6616, 0.9651, 0.9405], ["Be", 0.6802, 0.3799, 0.0003], ["O", 0.8033, 0.6981, 0.4479], ["O", 0.7044, 0.4825, 0.5897], ["O", 0.9661, 0.2222, 0.8493], ["O", 0.5267, 0.6753, 0.176], ["O", 0.1748, 0.1803, 0.9579], ["Al", 0.2949, 0.4915, 0.8026], ["O", 0.3688, 0.5522, 0.3421], ["O", 0.9048, 0.1689, 0.5442], ["O", 0.2231, 0.1265, 0.4486], ["Be", 0.6822, 0.9553, 0.6863], ["O", 0.3286, 0.3165, 0.0982], ["Al", 0.7546, 0.1914, 0.5922], ["Be", 0.0765, 0.1332, 0.8473], ["Al", 0.1245, 0.204, 0.1093], ["Be", 0.6023, 0.1486, 0.4461], ["Al", 0.9778, 0.8712, 0.296], ["O", 0.3913, 0.5248, 0.0811], ["Be", 0.0338, 0.8627, 0.8402], ["O", 0.691, 0.0877, 0.6897], ["O", 0.0219, 0.99, 0.8899], ["O", 0.9524, 0.9468, 0.1624], ["O", 0.1044, 0.1571, 0.7059], ["O", 0.9763, 0.1447, 0.0807], ["O", 0.7749, 0.2768, 0.0294], ["O", 0.3379, 0.6419, 0.8162], ["O", 0.6107, 0.9131, 0.317], ["Al", 0.7828, 0.7564, 0.8034], ["Be", 0.9373, 0.0858, 0.2083], ["O", 0.3559, 0.1884, 0.6108], ["O", 0.5117, 0.7146, 0.7111], ["Be", 0.5564, 0.7368, 0.053], ["O", 0.7339, 0.5764, 0.2908], ["Al", 0.0884, 0.4833, 0.9962], ["O", 0.2904, 0.7806, 0.664], ["O", 0.2324, 0.8823, 0.045], ["O", 0.8861, 0.5424, 0.7063], ["O", 0.7817, 0.6545, 0.92], ["O", 0.5576, 0.2714, 0.749], ["O", 0.4415, 0.439, 0.8072], ["O", 0.5181, 0.443, 0.4564], ["O", 0.036, 0.3882, 0.6441], ["O", 0.2351, 0.7053, 0.2226], ["O", 0.9358, 0.7725, 0.8339], ["Be", 0.463, 0.399, 0.0995], ["O", 0.3489, 0.8768, 0.4129], ["Be", 0.6716, 0.5736, 0.9436], ["O", 0.2262, 0.4262, 0.9328], ["Al", 0.8932, 0.5976, 0.3357], ["Al", 0.3736, 0.6239, 0.2009], ["Be", 0.2257, 0.7976, 0.3305], ["O", 0.0059, 0.1083, 0.3256], ["O", 0.6427, 0.2638, 0.5089], ["O", 0.5912, 0.1083, 0.1204], ["Al", 0.7142, 0.9225, 0.4298], ["O", 0.7464, 0.7024, 0.6671], ["O", 0.1574, 0.8112, 0.8237], ["O", 0.6523, 0.8872, 0.5709], ["O", 0.7197, 0.0788, 0.4563], ["O", 0.1735, 0.4998, 0.1342], ["Be", 0.4451, 0.9585, 0.3602], ["Al", 0.0892, 0.6344, 0.187], ["Al", 0.9347, 0.6369, 0.92], ["O", 0.5826, 0.0888, 0.8906], ["Be", 0.283, 0.4516, 0.0661], ["O", 0.8155, 0.2947, 0.6964], ["Al", 0.4956, 0.1723, 0.9929], ["Al", 0.8217, 0.5954, 0.5716], ["Al", 0.367, 0.1919, 0.4508], ["O", 0.5287, 0.4202, 0.2221], ["O", 0.0268, 0.3544, 0.0636], ["O", 0.987, 0.4931, 0.8801], ["Be", 0.2256, 0.893, 0.9177], ["Al", 0.3992, 0.2939, 0.7292], ["Be", 0.6101, 0.1527, 0.7752], ["O", 0.3742, 0.5961, 0.5639], ["Al", 0.7676, 0.4372, 0.7258], ["O", 0.3796, 0.0753, 0.0203], ["Be", 0.452, 0.4155, 0.34], ["Be", 0.0293, 0.4568, 0.5159], ["Be", 0.3041, 0.0988, 0.9054], ["O", 0.162, 0.4747, 0.4968], ["Al", 0.5616, 0.9616, 0.1787], ["Be", 0.0772, 0.4112, 0.2014], ["O", 0.1968, 0.9588, 0.6101], ["Be", 0.6888, 0.6538, 0.3932], ["Be", 0.3856, 0.6812, 0.669], ["O", 0.2702, 0.3781, 0.6963], ["O", 0.8111, 0.13, 0.2462], ["O", 0.8684, 0.932, 0.3934]]}, "structure_after_r2scan": {"lattice_angstrom": [[11.423, -0.121, 0.037], [-0.121, 11.355, -0.161], [0.037, -0.161, 11.375]], "sites_fractional": [["O", 0.2838, 0.9868, 0.8305], ["Al", 0.2119, 0.1121, 0.6062], ["O", 0.6851, 0.5037, 0.0621], ["O", 0.1238, 0.9025, 0.3311], ["Al", 0.9699, 0.2457, 0.6855], ["O", 0.4142, 0.9646, 0.219], ["Al", 0.2627, 0.5842, 0.4555], ["Al", 0.921, 0.2693, 0.9877], ["Be", 0.6216, 0.3979, 0.5198], ["O", 0.6803, 0.4436, 0.8579], ["Be", 0.2419, 0.9021, 0.7294], ["O", 0.7081, 0.8903, 0.81], ["O", 0.4795, 0.0965, 0.4144], ["O", 0.9761, 0.7185, 0.2717], ["Be", 0.0152, 0.5022, 0.7425], ["O", 0.3555, 0.2252, 0.8618], ["Be", 0.4805, 0.5703, 0.4766], ["Be", 0.2165, 0.6944, 0.7618], ["Be", 0.4803, 0.6605, 0.833], ["O", 0.0357, 0.6366, 0.0394], ["Al", 0.2599, 0.8408, 0.5274], ["O", 0.1942, 0.7216, 0.4484], ["Al", 0.3054, 0.9914, 0.1182], ["O", 0.3604, 0.302, 0.3398], ["Be", 0.5528, 0.3763, 0.8462], ["O", 0.2005, 0.0857, 0.1864], ["O", 0.1442, 0.2973, 0.2316], ["O", 0.0021, 0.5097, 0.2557], ["Al", 0.6201, 0.7371, 0.603], ["O", 0.5917, 0.8743, 0.0493], ["O", 0.5442, 0.324, 0.9979], ["O", 0.9242, 0.5138, 0.4734], ["Al", 0.9381, 0.999, 0.0179], ["Be", 0.2674, 0.2875, 0.9482], ["O", 0.5614, 0.6614, 0.9384], ["Be", 0.1732, 0.442, 0.6324], ["O", 0.7859, 0.0284, 0.0112], ["Al", 0.7414, 0.1487, 0.1163], ["Al", 0.6203, 0.544, 0.1932], ["O", 0.1512, 0.5674, 0.7314], ["Al", 0.1466, 0.0566, 0.3296], ["Be", 0.2798, 0.3036, 0.2316], ["O", 0.582, 0.6674, 0.4679], ["Al", 0.8691, 0.0966, 0.4036], ["Al", 0.6604, 0.9651, 0.9398], ["Be", 0.6798, 0.3791, 0.0027], ["O", 0.8104, 0.6901, 0.452], ["O", 0.7035, 0.482, 0.5939], ["O", 0.9629, 0.2194, 0.8496], ["O", 0.5283, 0.6772, 0.1768], ["O", 0.1706, 0.1803, 0.9574], ["Al", 0.298, 0.4927, 0.8042], ["O", 0.3673, 0.5506, 0.3393], ["O", 0.9028, 0.167, 0.5462], ["O", 0.2205, 0.1255, 0.4467], ["Be", 0.6872, 0.9548, 0.6876], ["O", 0.3256, 0.3204, 0.0968], ["Al", 0.7523, 0.1919, 0.5936], ["Be", 0.0734, 0.1333, 0.8464], ["Al", 0.1238, 0.1991, 0.1085], ["Be", 0.6004, 0.1502, 0.4468], ["Al", 0.973, 0.87, 0.2927], ["O", 0.3909, 0.5269, 0.0788], ["Be", 0.038, 0.8626, 0.8417], ["O", 0.6895, 0.0878, 0.6912], ["O", 0.0228, 0.9906, 0.8901], ["O", 0.9495, 0.9449, 0.1594], ["O", 0.1022, 0.1564, 0.7047], ["O", 0.9738, 0.1451, 0.0821], ["O", 0.7732, 0.2766, 0.0327], ["O", 0.3404, 0.6444, 0.8142], ["O", 0.6033, 0.915, 0.3179], ["Al", 0.7861, 0.7563, 0.8073], ["Be", 0.9357, 0.0847, 0.209], ["O", 0.3531, 0.1905, 0.607], ["O", 0.5169, 0.713, 0.7115], ["Be", 0.5563, 0.7358, 0.0533], ["O", 0.7355, 0.5728, 0.2909], ["Al", 0.0872, 0.4847, 0.9952], ["O", 0.2985, 0.7848, 0.6637], ["O", 0.242, 0.8777, 0.0409], ["O", 0.8878, 0.5421, 0.7076], ["O", 0.7826, 0.6541, 0.9214], ["O", 0.5533, 0.2681, 0.7508], ["O", 0.4433, 0.441, 0.8109], ["O", 0.5175, 0.4416, 0.4557], ["O", 0.0377, 0.3872, 0.6449], ["O", 0.2366, 0.7056, 0.224], ["O", 0.9379, 0.7732, 0.8416], ["Be", 0.4587, 0.4011, 0.0981], ["O", 0.3456, 0.8794, 0.4086], ["Be", 0.672, 0.572, 0.9445], ["O", 0.2244, 0.4273, 0.9308], ["Al", 0.8957, 0.5933, 0.3388], ["Al", 0.3738, 0.6252, 0.2016], ["Be", 0.2235, 0.7991, 0.3312], ["O", 0.0048, 0.1058, 0.326], ["O", 0.6421, 0.2649, 0.5126], ["O", 0.5926, 0.1091, 0.1244], ["Al", 0.7084, 0.9252, 0.4283], ["O", 0.7524, 0.7028, 0.6689], ["O", 0.1595, 0.8112, 0.8205], ["O", 0.658, 0.8853, 0.5711], ["O", 0.7166, 0.0806, 0.4567], ["O", 0.1725, 0.5013, 0.1324], ["Be", 0.4432, 0.9613, 0.3575], ["Al", 0.0896, 0.6336, 0.1897], ["Al", 0.9352, 0.6373, 0.9237], ["O", 0.582, 0.0874, 0.8928], ["Be", 0.2812, 0.4532, 0.0647], ["O", 0.8164, 0.2959, 0.6983], ["Al", 0.5025, 0.1703, 0.0019], ["Al", 0.8255, 0.5913, 0.574], ["Al", 0.3642, 0.1938, 0.4477], ["O", 0.5252, 0.4229, 0.2201], ["O", 0.0219, 0.3587, 0.0625], ["O", 0.9874, 0.494, 0.8793], ["Be", 0.2348, 0.8897, 0.9147], ["Al", 0.3971, 0.2947, 0.7274], ["Be", 0.6062, 0.151, 0.7766], ["O", 0.3754, 0.5997, 0.5607], ["Al", 0.7677, 0.4373, 0.7276], ["O", 0.3773, 0.0846, 0.0209], ["Be", 0.4498, 0.4157, 0.3382], ["Be", 0.0302, 0.4527, 0.5162], ["Be", 0.306, 0.1017, 0.9029], ["O", 0.1621, 0.4758, 0.4971], ["Al", 0.5609, 0.9617, 0.1794], ["Be", 0.0751, 0.4101, 0.1971], ["O", 0.1999, 0.9586, 0.6109], ["Be", 0.6953, 0.648, 0.3972], ["Be", 0.3899, 0.6847, 0.6683], ["O", 0.2744, 0.3841, 0.6909], ["O", 0.8117, 0.1305, 0.2487], ["O", 0.8613, 0.9311, 0.3887]]}, "run_times": ["r²SCAN and HSE06 on the channel's crystal in our DFT code (8 atoms): 8 s on 16 vCPUs (Intel Xeon).", "melt, quench and vibrations of the glass with PET-MAD, 6 runs (135 atoms): 2,128 to 3,064 s each on 4 vCPUs (AMD EPYC).", "r²SCAN relaxation of the glass in our DFT code, 6 runs (135 atoms): 170 to 282 s each on 16 vCPUs (AMD EPYC, Intel Xeon).", "levels of the glass in our DFT code, once with HSE06 and twice with dielectric-dependent PBE0, 6 runs (135 atoms): 142 to 281 s each on 16 vCPUs (AMD EPYC, Intel Xeon).", "melt and quench of the insulator on the channel with PET-MAD, 10 runs (306 atoms): 1,136 to 3,053 s each on 16 vCPUs (AMD EPYC, Intel Xeon).", "r²SCAN relaxation of the stack in our DFT code, 10 runs (402 atoms): 158 to 465 s each on 16 vCPUs (Intel Xeon)."]}